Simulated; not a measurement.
{"material": "amorphous HfSiO₄", "defect": "interstitial H", "method": "These results are calculated by density functional theory, in the hybrid HSE06 unless a key names another functional. The film is modelled by 6 periodic cells, with no surface, which were chosen from 8 for a low energy, a wide gap and few dangling bonds. First the learned potential PET-MAD-S 1.6 quenched them from the melt at about 70 K/ps, with springs to keep hot anions from pairing. r²SCAN then aged each by keeping whichever of over 100 local disturbances lowered it, and r²SCAN+rVV10 relaxed it to zero stress. Plain r²SCAN then relaxed its atoms once more. Each site is a random hollow of a cell. The film only relaxes about the defect, and isn't melted or annealed with it, so an impurity that was there during growth may be bonded otherwise. The search can move the defect by a bond or more, and to another place at each charge. Our plane-wave PAW DFT code relaxed each charge at fixed volume and spin, first in r²SCAN (500 eV) from distorted starts and from the neighbouring charges' structures, and then in HSE06 (450 eV) from the best of those, at Γ. Spin–orbit coupling and zero-point motion are left out. Charged cells have Kumagai and Oba's correction, and vertical levels that of Gake et al., both in our own code, with the film's dielectric constants from perturbation theory in r²SCAN, at Γ in one to three of its cells.", "known_error": "In our tests, mostly on vacancies, H and main-group guests in oxides and nitrides, a site's thermodynamic level in HSE06 moved by 0.05 eV in VASP at the same structures (root mean square), by 0.2 in a cell four times as large, and by 0.2 with 60% more starts, which moved a mean of six sites by 0.1. Most hardly moved, and a few by 1 eV or more. Those starts moved HSE06's vertical levels by 0.4 eV, and formation energies in both HSE06 and r²SCAN by 0.2, apart from two sites in Si₃N₄. Where we compared them, HSE06's gaps of such cells lay from about 1.5 eV under measured ones (SiO₂ and AlN) to about 1 over (Nb₂O₅), so whether a level near an edge is in a real film's gap isn't settled.", "check_against_measurements": "In HSE06, eleven vertical levels in amorphous oxides were 0.9 eV from measured absorption, photoemission and detrapping energies (root mean square), which misses our bar of 0.6, though an absorption also has the attraction that these leave out. The error in a change was 1.2 eV, against 2.1 for predicting none. HSE06's thermodynamic levels in two silicate glasses failed against redox potentials in melts: under 80% of pairs were in order, and changes were worse than predicting none. A melt compensates each charge and these cells don't, and the errors follow the defect's charge, by about 1 eV for each unit.", "definitions": "A level is the Fermi level at which two relaxed charges are equal in energy, whatever barrier lies between them. A vertical level keeps the atoms of its first charge, and has no attraction between electron and hole. Each method's edges are its own highest filled and lowest empty levels of the same cell with nothing added. They can be tail states, and they and the film's own traps can lie on the miscoordinated atoms that a fast quench leaves. U is the level at which a charge gains an electron less that at which it loses one. It is given only at sites where every carrier is on or beside the defect, so its mean needn't be the difference of the mean levels. A carrier counts as spread if under about half of it lies in a sphere of 15 atoms' volume. So small a cell can't hold a shallow, hydrogen-like state. A state with no unpaired electron is spin-restricted. Each method has its own state of each charge, which is the lowest that it found, except that one with a spread carrier has to be 0.7 eV lower to count, and one with a carrier trapped elsewhere 0.5 eV. Charges that weren't tried can be lower, as the film itself can trap further carriers. A bond is any contact within 0.45 Å of the covalent radii's sum that no third atom bridges at over 80°. Formation energies have the Fermi level at the method's own valence edge, and exchange atoms with H₂ molecules. They leave out what the glass itself gained, where undoing the defect shows a gain. An atom's spin or share is that in its Voronoi cell.", "charges_tried": ["+1", "0", "−1"], "site": "7 of 12", "place_angstrom": [10.46, 7.62, 3.1], "the_host_cells_atoms_by_number_of_bonds_in_r2scan": {"Hf": {"5": 2, "6": 12, "7": 2, "8": 2}, "O": {"2": 36, "3": 31, "4": 5}, "Si": {"4": 17, "5": 1}}, "structure_before_relaxing_made_from_the_r2scan_host": {"lattice_angstrom": [[11.572, 0.355, 0.356], [0.357, 11.033, -0.283], [0.352, -0.285, 11.253]], "positions_angstrom": {"Hf1": [3.25, 3.2, 6.67], "Hf2": [8.77, 5.44, 6.01], "Hf3": [0.59, 6.2, 6.61], "Hf4": [2.67, 8.62, 6.15], "Hf5": [2.84, 6.57, 9.41], "Hf6": [0.67, 9.71, -0.12], "Hf7": [3.5, 2.41, 3.36], "Hf8": [0.32, 1.63, 1.77], "Hf9": [6.57, 3.13, 6.55], "Hf10": [3.47, 0.75, 0.31], "Hf11": [0.49, 3.52, 4.79], "Hf12": [5.27, 6.72, 6.67], "Hf13": [10.59, 7.65, 10.1], "Hf14": [1.68, 0.74, 9.2], "Hf15": [11.48, 4.37, 10.07], "Hf16": [1.31, 0.48, 5.88], "Hf17": [6.05, 4.79, 9.26], "Hf18": [9.54, 1.51, 6.75], "O19": [0.95, 11.45, 3.17], "O20": [2.25, 2.2, 5.0], "O21": [1.36, 9.3, 1.7], "O22": [9.23, 7.22, 6.86], "O23": [10.44, 0.63, 1.52], "O24": [2.72, 4.37, 1.02], "O25": [3.57, 7.61, -0.39], "O26": [12.03, 2.6, 9.55], "O27": [6.79, 7.86, 6.3], "O28": [2.51, 6.87, 7.48], "O29": [1.27, 7.74, 10.05], "O30": [8.77, 8.81, 4.76], "O31": [7.35, 1.3, 6.93], "O32": [4.82, 6.25, 8.56], "O33": [0.79, 5.78, 1.98], "O34": [4.19, 7.6, 5.08], "O35": [7.98, 6.93, 1.69], "O36": [8.7, 7.55, 10.51], "O37": [-0.24, 2.93, 3.08], "O38": [8.14, 6.01, 4.29], "O39": [10.87, 5.4, 5.78], "O40": [4.35, 8.7, 7.47], "O41": [11.38, 2.32, 6.17], "O42": [5.96, 10.83, 7.88], "O43": [2.33, 1.64, 7.45], "O44": [4.88, 3.63, 7.69], "O45": [1.59, -0.82, 7.57], "O46": [10.54, 9.04, 8.75], "O47": [7.94, 2.31, 10.97], "O48": [0.63, 8.27, 6.69], "O49": [7.37, 4.51, 2.29], "O50": [1.61, 0.21, 11.35], "O51": [9.88, 5.38, 2.55], "O52": [4.13, 5.16, 5.46], "O53": [1.75, 9.58, 4.54], "O54": [8.53, -0.8, 2.84], "O55": [9.13, 0.39, 5.13], "O56": [3.86, 10.68, 9.33], "O57": [8.26, 9.83, 7.06], "O58": [7.31, 3.33, 8.68], "O59": [2.26, 4.65, 9.83], "O60": [8.8, 3.46, 6.42], "O61": [4.78, 4.02, 10.45], "O62": [3.35, 6.24, 2.9], "O63": [3.01, 2.12, 10.37], "O64": [1.59, 4.37, 6.51], "O65": [11.44, 6.11, 8.83], "O66": [4.05, 9.95, 0.64], "O67": [9.31, 1.62, 8.73], "O68": [11.15, 5.99, 11.46], "O69": [11.04, 9.53, 3.81], "O70": [12.18, 10.65, 9.55], "O71": [4.76, 1.98, 5.74], "O72": [7.08, 1.96, 2.25], "O73": [11.33, 11.1, 6.94], "O74": [7.05, 5.64, 10.69], "O75": [2.15, 4.15, 3.54], "O76": [9.59, 4.01, 9.84], "O77": [5.38, 1.24, 0.36], "O78": [3.33, -0.32, 5.83], "O79": [6.33, 10.63, 5.29], "O80": [10.3, 9.41, 0.4], "O81": [6.86, 3.3, 4.59], "O82": [6.02, 8.14, 0.68], "O83": [4.99, 3.48, 2.77], "O84": [5.7, 8.91, 9.7], "O85": [4.37, 0.65, 3.6], "O86": [2.46, 1.77, 1.84], "O87": [7.9, 0.17, 0.53], "O88": [1.85, 6.72, 5.0], "O89": [11.48, 3.96, 0.87], "O90": [6.81, 5.27, 6.91], "Si91": [6.59, 3.31, 3.01], "Si92": [7.07, 10.86, 6.71], "Si93": [3.26, 3.67, 10.72], "Si94": [2.26, 5.2, 2.3], "Si95": [9.12, -0.37, 1.41], "Si96": [0.91, 9.81, 3.16], "Si97": [11.12, 5.43, 1.56], "Si98": [4.96, 9.76, 8.54], "Si99": [8.31, 8.41, 6.26], "Si100": [9.52, 10.05, 4.04], "Si101": [4.74, 8.7, -0.11], "Si102": [7.26, 7.19, 0.26], "Si103": [11.75, 9.94, 8.05], "Si104": [6.94, 1.49, 0.7], "Si105": [8.58, 2.77, 9.56], "Si106": [3.35, 6.29, 4.53], "Si107": [4.61, 0.39, 5.17], "Si108": [8.31, 5.74, 2.7], "H109": [10.46, 7.62, 3.1]}}, "gap_in_hse06_ev": 5.88, "gap_in_r2scan_ev": 4.72, "levels": [{"charges": "+1/0", "above_valence_edge_in_hse06_ev": 4.87, "below_conduction_edge_in_hse06_ev": 1.01, "above_valence_edge_in_r2scan_ev": 4.0, "notes_on_hse06": ["Here a carrier lies mainly on the film's atoms beyond the defect's first neighbours at charge 0, in a trap that the film has anyway or that the defect made."]}, {"charges": "0/−1", "above_valence_edge_in_hse06_ev": 3.05, "below_conduction_edge_in_hse06_ev": 2.83, "above_valence_edge_in_r2scan_ev": 2.06, "notes_on_hse06": ["Here a carrier lies mainly on the film's atoms beyond the defect's first neighbours at charge 0, in a trap that the film has anyway or that the defect made."]}, {"charges": "+1/−1", "above_valence_edge_in_hse06_ev": 3.96, "below_conduction_edge_in_hse06_ev": 1.92, "above_valence_edge_in_r2scan_ev": 3.03}], "states_in_hse06": [{"charge": "+1", "unpaired_electrons": 0, "carriers": "on or beside the defect", "lowest_of_the_charges_tried_at_fermi_levels": "below 3.96 eV", "formation_energy_in_hse06_ev": -3.38, "formation_energy_in_r2scan_ev": -2.47, "correction_included_in_hse06_ev": 0.2, "bonds_of_the_added_H": "O at 1.00 Å", "unpaired_electrons_tried_in_either_method": [0], "starts": {"HSE06": 1, "r²SCAN": 23}, "largest_force_ev_per_angstrom": 0.029, "relaxed_positions_of_atoms_that_moved_over_0.15_angstrom": {"O21": [1.63, 9.27, 1.75], "O30": [8.92, 8.78, 4.75], "O55": [9.28, 0.34, 5.13], "O69": [11.1, 9.54, 3.54], "H109": [14.17, 9.78, 1.92]}}, {"charge": "0", "unpaired_electrons": 1, "carriers": "some trapped elsewhere in the film", "formation_energy_in_hse06_ev": 1.49, "formation_energy_in_r2scan_ev": 1.53, "bonds_of_the_added_H": "O at 1.00 Å", "atoms_with_most_spin": [{"atom": "Hf1", "spin": 0.42, "from_the_added_atom_angstrom": 6.8, "bonds": "O at 2.00, O at 2.04, O at 2.12, O at 2.20, O at 2.25, O at 2.43 Å"}, {"atom": "Hf7", "spin": 0.24, "from_the_added_atom_angstrom": 4.6, "bonds": "O at 1.95, O at 2.02, O at 2.07, O at 2.09, O at 2.26, O at 2.46 Å"}], "other_minima": [{"uncorrected_energy_over_this_in_hse06_ev": 1.66, "unpaired_electrons": 1}], "unpaired_electrons_tried_in_either_method": [1], "starts": {"HSE06": 2, "r²SCAN": 22}, "largest_force_ev_per_angstrom": 0.01, "relaxed_positions_of_atoms_that_moved_over_0.15_angstrom": {"Hf1": [3.28, 3.27, 6.51], "Hf7": [3.6, 2.42, 3.56], "O19": [0.9, 11.44, 3.03], "O20": [2.11, 2.11, 4.98], "O21": [1.63, 9.25, 1.76], "O52": [4.16, 5.31, 5.52], "O55": [9.29, 0.31, 5.13], "O69": [11.09, 9.48, 3.54], "O85": [4.29, 0.52, 3.6], "H109": [14.17, 9.77, 1.94]}}, {"charge": "−1", "unpaired_electrons": 0, "lowest_of_the_charges_tried_at_fermi_levels": "above 3.96 eV", "formation_energy_in_hse06_ev": 4.54, "formation_energy_in_r2scan_ev": 3.58, "correction_included_in_hse06_ev": 0.12, "bonds_of_the_added_H": "Si at 1.45 Å", "unpaired_electrons_tried_in_either_method": [0], "starts": {"HSE06": 1, "r²SCAN": 16}, "largest_force_ev_per_angstrom": 0.008, "relaxed_positions_of_atoms_that_moved_over_0.15_angstrom": {"Hf8": [0.27, 1.76, 1.66], "Hf15": [11.5, 4.28, 10.33], "O19": [1.06, 11.44, 3.34], "O26": [12.06, 2.72, 9.35], "O33": [0.88, 6.04, 2.03], "O49": [7.49, 4.4, 2.31], "O68": [11.24, 6.15, 11.49], "O76": [9.6, 3.99, 10.02], "O89": [11.56, 3.57, 0.75], "Si97": [10.93, 6.58, 1.85], "H109": [10.52, 7.91, 2.26]}}]}